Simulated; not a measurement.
{"formula": "LaMg2CrH8", "space_group": "P-3m1", "property": "effective masses", "method": {"name": "r²SCAN without spin–orbit coupling or phonons, as the bare bands' conductivity masses, averaged over each edge's carriers at 300 K", "program": "The DFT code and BoltzTraP2 26.3.1", "known_error": "We have no test on magnets, whose masses depend strongly on the functional."}, "notes": ["A carrier's mass is the harmonic mean over directions.", "The distance to the next band is the least at one k-point, among the states within 0.1 eV of the edge.", "The moments are held in their order, which a real crystal may have lost at 300 K. Another order, even of nearly the same energy, can halve or double a heavy mass.", "Values are capped at 50 mₑ. A heavier mass is only rough, and the interpolation's noise can make it far too light.", "The remaining notes are on the crystal's structure and ground state.", "r²SCAN can choose the wrong magnetic order, or give one to a crystal that really has none.", "r²SCAN puts the magnetic metals Cr, Fe and Co too low in energy beside many of their compounds, so this crystal's energy above the hull may be too high."], "caution": "Some of these results are doubtful; see the notes after them.", "structure": {"cell": {"a": 4.65, "c": 6.109}, "sites": [["La", "1a", 0, 0, 0], ["Mg", "2d", "1/3", "2/3", 0.3855], ["Cr", "1b", 0, 0, 0.5], ["H", "2d", "1/3", "2/3", 0.0597], ["H", "6i", 0.1705, 0.8295, 0.6564]], "relaxed_in": "r²SCAN", "starting_structure": "a calculated one from the Alexandria database"}, "values": {"electron_mass_mₑ": 1.4, "electron_masses_by_direction_mₑ": {"in the ab plane": 1.8, "along c": 0.98}, "electron_density_of_states_mass_mₑ": 1.3, "effective_density_of_conduction_states_at_300_K_per_cm3": 3.9e+19, "distance_to_the_next_conduction_band_of_its_spin_eV": 0.43, "hole_mass_mₑ": 2.2, "hole_masses_by_direction_mₑ": {"in the ab plane": 1.5, "along c": "over 50"}, "hole_density_of_states_mass_mₑ": 5.9, "effective_density_of_valence_states_at_300_K_per_cm3": 3.6e+20, "distance_to_the_next_valence_band_of_its_spin_eV": 0.57}, "ground_state": {"method": "r²SCAN", "program": "dft", "energy_above_hull_meV_per_atom": 25, "magnetic_order": "antiferromagnetic"}, "notes_on_the_results": {"notes": ["Holes: 1.50 mₑ in the ab plane and 350 along c, with a harmonic mean of 2.24. Their density-of-states mass, with all bands and valleys, is 5.92 mₑ. At the edge's own wavevector, the next band of its spin lies 0.76 eV lower. Among the states within 0.1 eV of the edge, that vertical distance falls to about 0.57 eV.", "The gap of these bands, 0.16 eV, is well under HSE06's, 1.15, but HSE06 can overstate the gaps of such compounds, so either may be the nearer.", "The real crystal may be a metal, without these band edges.", "The magnetic cell is twice as large as the crystal's primitive cell. That folds the bands, so the next band can be the same one, brought from another wavevector.", "The remaining notes are on the crystal's structure and ground state.", "Calculated moments can open a gap as narrow as this crystal's in one that is really a metal, as r²SCAN's do in TaSe₂, though a real gap may also be wider."]}, "run_times": {"this_property": ["r²SCAN single point with band energies, 5 runs (24 atoms, 432 k-points, spin-polarised): from 14 s (bands at 31 k-points) to 50 s (bands at 320 k-points) on 16 vCPUs, summing to 2.5 min.", "BoltzTraP2, band interpolation and Boltzmann transport (24 atoms, 10 bands, 407 irreducible k-points): 4 s on 4 vCPUs (AMD EPYC).", "Together these used 40 vCPU-minutes."]}}